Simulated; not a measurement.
{"formula": "FePd2Cu2", "space_group": "C2/m", "property": "relaxed structure and formation energy", "method": {"name": "r²SCAN", "program": "dft", "known_error": "On magnetic metals in our tests, it missed measured formation enthalpies by 0.08 eV per atom and volumes by 2% on average. Its competing phases and elements may have used any of our builds. Put on one zero, their energies agreed within 0.13 meV per atom in nine of ten, but about one magnetic run in fifty ended in another state."}, "notes": ["A learned potential took the relaxation's first steps, and DFT finished it. No distortion of lower symmetry was looked for, except any that an order of spins or orbitals brings, so the crystal may be unstable against one.", "The hull is built from a list of measured and predicted phases of these elements, in the same method. Most of those were relaxed by a learned potential and then loosely by DFT, which in a few left the potential's cell as it was.", "In our tests the cohesive energies of 22 transition metals missed by 0.4 eV per atom on average, and a compound carries its elements' errors in proportion.", "The states at the Fermi level are averaged over about 0.1 eV.", "The formation energy is relative to ferromagnetic bcc Fe, fcc Pd (ferromagnetic in r²SCAN, unlike the real metal; the moments lower that metal by about 10 meV per Pd atom) and fcc Cu.", "Our list of phases has no other structure of this formula, so none was compared.", "r²SCAN puts the magnetic metals Cr, Fe and Co too low in energy beside many of their compounds, so one that has been made can seem unstable, most of all where that element is among its competing phases. In our tests, the formation energies of CoSb, Co₂P, Zr₂Co, HfCo₂, FeGe, FeSi and Cr₃Si lay about 0.1 to 0.2 eV per atom above measured ones, but those of Pt's alloys with Cr or Fe (CrPt₃, FePt, FePt₃ and Fe₃Pt) lay about as far below.", "r²SCAN can give a metal moments that are too large, or that the real one lacks, and can choose the wrong order."], "structure": {"cell": {"a": 8.209, "b": 3.744, "c": 5.778, "beta": 132.3}, "sites": [["Fe", "2a", 0, 0, 0], ["Pd", "4i", 0.4064, 0, 0.1976], ["Cu", "4i", 0.1961, 0, 0.59]], "relaxed_in": "r²SCAN", "before_relaxation": {"source": "a calculated one from the Alexandria database", "space_group": "C2/m", "cell": {"a": 8.325, "b": 3.774, "c": 5.854, "beta": 132.63}, "sites": [["Fe", "2a", 0, 0, 0], ["Pd", "4i", 0.4058, 0, 0.1975], ["Cu", "4i", 0.1979, 0, 0.5921]]}}, "values": {"formation_energy_eV_per_atom": -0.086, "energy_above_hull_meV_per_atom": 53, "cohesive_energy_eV_per_atom": 4.22, "band_gap_eV": 0.0, "states_at_fermi_level_per_eV_per_atom": 0.42, "unenhanced_sommerfeld_coefficient_mJ_per_K2_per_mol_of_atoms": 1.0, "density_g_per_cm3": 10.01, "volume_Å3_per_atom": 13.14, "magnetic_order": "ferromagnetic", "kind_of_order_is_decided_in_this_method": true, "net_moment_μB_per_formula_unit": 3.61, "dimensions_of_bonding": 3, "is_polar": false, "nearest_neighbours_Å": {"Cu–Cu": 2.57, "Fe–Pd": 2.57}, "neighbours": {"Fe": "6 Pd (4 at 2.57 and 2 at 2.70 Å) and 6 Cu (2 at 2.61 and 4 at 2.72 Å) [cuboctahedron]", "Pd": "3 Fe (2 at 2.57 and 1 at 2.70 Å), 6 Cu (1 at 2.60, 2 at 2.65 and 3 at 2.67 Å) and 3 Pd (1 at 2.71 and 2 at 2.72 Å) [cuboctahedron]", "Cu": "3 Cu (2 at 2.57 and 1 at 2.63 Å), 6 Pd (1 at 2.60, 2 at 2.65 and 3 at 2.67 Å) and 3 Fe (1 at 2.61 and 2 at 2.72 Å) [cuboctahedron]"}, "shortest_distances_of_other_pairs_Å": {"Fe–Fe": 3.74}, "lowest_mixture_of_other_formulas": [{"formula": "FePd2Cu", "space_group": "I4/mmm", "share_of_atoms": 0.64, "formation_energy_eV_per_atom": -0.166, "structure_is_by_analogy": true}, {"formula": "PdCu3", "space_group": "P4/mmm", "share_of_atoms": 0.32, "formation_energy_eV_per_atom": -0.102, "structure_is_from": "the Materials Project"}, {"formula": "Fe", "share_of_atoms": 0.04}], "energy_above_that_mixture_meV_per_atom": 53}, "run_times": {"relaxation_and_ground_state": ["The learned potential PET-OMat, first guess at the structure, which DFT may not use (5 atoms): 8 s on 4 vCPUs (AMD EPYC).", "r²SCAN single point, 3 runs (5 atoms): from 8 s (768 k-points, light settings) to 15 s (768 k-points, spin-polarised, light settings) on 4 vCPUs (AMD EPYC), summing to 34 s.", "r²SCAN single point, 10 runs (spin-polarised): from 11 s (5 atoms, 1,024 k-points, light settings) to 53 s (20 atoms, 256 k-points, light settings) on 16 vCPUs (AMD EPYC), summing to 3.8 min.", "r²SCAN relaxation, 2 runs (spin-polarised, 6 steps): 18 s (5 atoms, 600 k-points) and 22 s (10 atoms, 300 k-points) on 16 vCPUs (AMD EPYC).", "r²SCAN single point with band energies, 2 runs (5 atoms, 1,296 k-points, bands at 407 k-points, spin-polarised): 17 to 18 s each on 16 vCPUs (AMD EPYC).", "Together these used 83 vCPU-minutes."]}}